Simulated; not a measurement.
{"formula": "Tl2B12H12", "space_group": "Fm-3", "property": "infrared spectrum", "method": {"name": "r²SCAN, from the harmonic vibrations at Γ and the Born charges", "program": "dft", "known_error": "In our tests of r²SCAN on 200 measured infrared and Raman lines of 41 crystals, half of the frequencies were within 1.6% and nine in ten within 7%, soft ones worst, but no intensity was compared with a measurement."}, "notes": ["By symmetry, the optical modes are 4Ag + 4Eg + 9Tg, seen in Raman spectra alone; 10Tu, seen in infrared spectra alone; and 2Au + 2Eu, seen in neither.", "Only a few kinds of bond are examined in naming a mode's motion, so it may also stretch others.", "The lines are at their harmonic, transverse frequencies. Stability away from Γ wasn't calculated. Intensities are areas, averaged over directions and for a mole of the formula as it's written. A relative one has the largest as 100, and is null where symmetry forbids the line. Only the main shares of the kinetic energy are given.", "Harmonic stretches of bonds to H lie several per cent above the real ones.", "The values leave out spin–orbit coupling.", "The remaining notes are on the crystal's structure and ground state.", "The gap in r²SCAN is typically 20 to 30% too narrow, by our tests.", "With spin–orbit coupling a gap in r²SCAN is usually too narrow, so it needn't be nearer the real one than the gap without."], "caution": "Some of these results are doubtful; see the notes after them.", "structure": {"cell": {"a": 10.707}, "sites": [["Tl", "8c", 0.25, 0.25, 0.25], ["B", "48h", 0, 0.0825, 0.1344], ["H", "48h", 0, 0.1399, 0.2306]], "relaxed_in": "r²SCAN", "starting_structure": "a calculated one from the Materials Project"}, "values": {"infrared_active_lines": 10, "strongest_line_cm-1": 2535, "its_intensity_km_per_mol": 4530, "total_intensity_km_per_mol": 5850, "highest_polar_longitudinal_frequency_cm-1": 2551, "lines": [{"frequency_cm-1": 36, "symmetry": "Tg", "relative_intensity": null, "raman_active": true, "kinetic_energy": "Tl 100%"}, {"frequency_cm-1": 61, "symmetry": "Tu", "relative_intensity": 8, "raman_active": false, "kinetic_energy": "B 68%, Tl 26%", "motion": "shifts B₁₂H₁₂ groups"}, {"frequency_cm-1": 116, "symmetry": "Tg", "relative_intensity": null, "raman_active": true, "kinetic_energy": "B 80%, H 20%", "motion": "turns B₁₂H₁₂ groups"}, {"frequency_cm-1": 545, "symmetry": "Tu", "relative_intensity": 0, "raman_active": false, "kinetic_energy": "B 85%, H 15%", "motion": "stretches B–B antisymmetrically"}, {"frequency_cm-1": 554, "symmetry": "Eu", "relative_intensity": null, "raman_active": false, "kinetic_energy": "B 87%", "motion": "stretches B–B antisymmetrically"}, {"frequency_cm-1": 592, "symmetry": "Tg", "relative_intensity": null, "raman_active": true, "kinetic_energy": "B 88%", "motion": "stretches B–B antisymmetrically"}, {"frequency_cm-1": 594, "symmetry": "Eg", "relative_intensity": null, "raman_active": true, "kinetic_energy": "B 90%", "motion": "stretches B–B antisymmetrically"}, {"frequency_cm-1": 684, "symmetry": "Tg", "relative_intensity": null, "raman_active": true, "kinetic_energy": "B 72%, H 28%", "motion": "stretches B–B antisymmetrically"}, {"frequency_cm-1": 691, "symmetry": "Ag", "relative_intensity": null, "raman_active": true, "kinetic_energy": "B 69%, H 31%", "motion": "stretches B–B antisymmetrically"}, {"frequency_cm-1": 720, "symmetry": "Tu", "relative_intensity": 3, "raman_active": false, "kinetic_energy": "B 54%, H 46%", "motion": "stretches B–B"}, {"frequency_cm-1": 757, "symmetry": "Tu", "relative_intensity": 1, "raman_active": false, "kinetic_energy": "B 53%, H 47%", "motion": "stretches B–B antisymmetrically"}, {"frequency_cm-1": 767, "symmetry": "Ag", "relative_intensity": null, "raman_active": true, "kinetic_energy": "B 90%", "motion": "stretches B–B symmetrically"}, {"frequency_cm-1": 771, "symmetry": "Tu", "relative_intensity": 0, "raman_active": false, "kinetic_energy": "B 75%, H 25%", "motion": "stretches B–B antisymmetrically"}, {"frequency_cm-1": 774, "symmetry": "Au", "relative_intensity": null, "raman_active": false, "kinetic_energy": "B 52%, H 48%"}, {"frequency_cm-1": 778, "symmetry": "Tg", "relative_intensity": null, "raman_active": true, "kinetic_energy": "H 58%, B 42%", "motion": "bends B₁₂H₁₂ groups"}, {"frequency_cm-1": 785, "symmetry": "Eg", "relative_intensity": null, "raman_active": true, "kinetic_energy": "H 70%, B 30%", "motion": "bends B₁₂H₁₂ groups"}, {"frequency_cm-1": 878, "symmetry": "Tu", "relative_intensity": 0, "raman_active": false, "kinetic_energy": "B 63%, H 37%", "motion": "stretches B–B antisymmetrically"}, {"frequency_cm-1": 894, "symmetry": "Au", "relative_intensity": null, "raman_active": false, "kinetic_energy": "H 52%, B 48%"}, {"frequency_cm-1": 940, "symmetry": "Tu", "relative_intensity": 0, "raman_active": false, "kinetic_energy": "H 85%, B 15%", "motion": "bends B₁₂H₁₂ groups"}, {"frequency_cm-1": 941, "symmetry": "Ag", "relative_intensity": null, "raman_active": true, "kinetic_energy": "H 68%, B 32%", "motion": "bends B₁₂H₁₂ groups"}, {"frequency_cm-1": 947, "symmetry": "Tg", "relative_intensity": null, "raman_active": true, "kinetic_energy": "H 69%, B 31%", "motion": "bends B₁₂H₁₂ groups"}, {"frequency_cm-1": 959, "symmetry": "Eg", "relative_intensity": null, "raman_active": true, "kinetic_energy": "B 71%, H 29%", "motion": "stretches B–B"}, {"frequency_cm-1": 964, "symmetry": "Tg", "relative_intensity": null, "raman_active": true, "kinetic_energy": "B 57%, H 43%", "motion": "stretches B–B"}, {"frequency_cm-1": 976, "symmetry": "Tg", "relative_intensity": null, "raman_active": true, "kinetic_energy": "H 79%, B 21%", "motion": "bends B₁₂H₁₂ groups"}, {"frequency_cm-1": 979, "symmetry": "Eu", "relative_intensity": null, "raman_active": false, "kinetic_energy": "H 87%", "motion": "bends B₁₂H₁₂ groups"}, {"frequency_cm-1": 1075, "symmetry": "Tu", "relative_intensity": 7, "raman_active": false, "kinetic_energy": "H 56%, B 44%", "motion": "bends B₁₂H₁₂ groups"}, {"frequency_cm-1": 2523, "symmetry": "Tu", "relative_intensity": 10, "raman_active": false, "kinetic_energy": "H 91%", "motion": "stretches B–H"}, {"frequency_cm-1": 2535, "symmetry": "Tu", "relative_intensity": 100, "raman_active": false, "kinetic_energy": "H 91%", "motion": "stretches B–H"}, {"frequency_cm-1": 2542, "symmetry": "Tg", "relative_intensity": null, "raman_active": true, "kinetic_energy": "H 91%", "motion": "stretches B–H"}, {"frequency_cm-1": 2547, "symmetry": "Eg", "relative_intensity": null, "raman_active": true, "kinetic_energy": "H 91%", "motion": "stretches B–H"}, {"frequency_cm-1": 2578, "symmetry": "Ag", "relative_intensity": null, "raman_active": true, "kinetic_energy": "H 91%", "motion": "stretches B–H"}]}, "ground_state": {"method": "r²SCAN", "program": "dft", "energy_above_hull_meV_per_atom": 0, "magnetic_order": "none"}, "notes_on_the_results": {"notes": ["The Born charges, as means over directions and each element's atoms, are 1.85 for Tl, 0.00 for B and −0.31 for H. A line's dipole needn't follow from the mean Born charges, since their principal values run from −0.28 to 0.40 for B and from −0.65 to −0.09 for H. A flat surface's strongest phonon polariton, at which the permittivity is −1, lies at 2547 cm⁻¹.", "The polar mode at 61 cm⁻¹ is so soft that a small error in the forces would move it far."]}, "run_times": {"this_property": ["r²SCAN DFPT Γ-point phonons, permittivity and Born charges with their ground state (26 atoms, 3×3×3 k-mesh, further k-points of its own for the field's response): 20 s on 16 vCPUs (AMD EPYC)."]}}